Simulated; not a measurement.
{"material": "amorphous SiO₂/largely crystalline HfO₂ with an oxide layer of 75% Y and 25% Li", "family": "dipole layers between amorphous silica and largely crystalline hafnia", "design": {"dopant": "Li", "codopant": "Y", "share": 75}, "added_cations_1e14_per_cm2": {"Li": 1.81, "Y": 5.44}, "method": "Learned potentials made this structure. NEP89 quenched the two films, and PET-MAD relaxed them, and then, with every mass set to 25 u, melted the middle of the stack at 5000 K, held it at 3200 K for 4.5 ps, cooled it to 1400 K in 9 ps and then to 100 K, and relaxed it. r²SCAN at 500 eV (PAW, Γ point, dipole correction) then relaxed it for up to 12 steps, towards 0.12 eV/Å. Atoms tagged 0 stayed where the potentials put them, and those tagged 2 moved as one body. The undoped stacks' and crystalline oxides' values were calculated beforehand in the DFT code, with the same PAW files. A threshold shift is the vacuum step of a blank, which is the same stack with a layer of HfO₂, less this stack's.", "check_against_measurements": "This method missed its check: for six elements, differences between mean shifts were 0.32 V off, where 0.25 was allowed and predicting no change gives 0.44. That supports a large change's direction, and not its size. The other quantities are unchecked. No measured shift was compared for Li. Measured with Y alone, in other stacks: −0.14 V for 0.1 nm of its oxide, and −0.22 V for 0.7 nm (Zheng et al., IEEE Transactions on Electron Devices, 2022).", "limits": "There is no silicon channel, gate metal or fixed charge, and the layer was put at the interface by hand. The potentials have no explicit long-range electrostatics. PET-MAD's energies favour large dipoles more than r²SCAN's do, so it probably exaggerates differences between layers. The slab's free faces can set its gap. The melt's height is fixed by an assumed volume for each oxide, which the added thickness mostly repeats.", "note": "This is one small glass. Its step scatters from glass to glass by 0.6 to 1.2 V, depending on the layer, so only the mean of many is a prediction. A state's shares are as the DFT code divides it among the atoms, and another division would give other shares.", "zero_of_the_shifts": "The blank only adds HfO₂ to HfO₂, which should shift nothing, yet its vacuum step lies 0.26 ± 0.05 V from that of the stack with no layer, for an unknown cause. So the zero of these shifts is unsure by about that much, and those from the blank were mostly more negative than the measured ones.", "threshold_shift_of_all_cells_V": {"mean": -0.529, "standard_error": 0.073, "cells": 128, "mean_from_the_stack_with_no_layer": -0.265}, "r2SCAN": {"vacuum_step_hafnia_less_silica_eV": -1.101, "slab_gap_eV": 3.954, "highest_filled_state_shares": {"O": 0.96, "Si": 0.0, "Hf": 0.03, "Y": 0.01, "Li": 0.0}, "lowest_empty_state_shares": {"O": 0.39, "Si": 0.0, "Hf": 0.61, "Y": 0.0, "Li": 0.0}, "threshold_shift_V": -0.843, "largest_force_left_eV_per_angstrom": 0.108, "dopants": {"Li": {"effective_coordination_number": 3.36, "oxygen_bond_angstrom": 1.944, "share_of_its_oxygens_on_Si": 0.71, "share_of_its_oxygens_on_Hf": 0.29}, "Y": {"effective_coordination_number": 5.35, "oxygen_bond_angstrom": 2.274, "share_of_its_oxygens_on_Si": 0.44, "share_of_its_oxygens_on_Hf": 0.7}}, "Si_O_Si_bridges": 42, "oxygens_on_one_Si": 12, "O_O_bonds": 0}, "structure_from_the_learned_potentials": {"cell_angstrom": [10.5, 10.5, 29.0], "elements": "O O O O O Si Si O Si Si Si Si O O O O O O Si O O O Si O Si Si O Si Si O O O O O O Si O O O O Si O O O O Si Si Si O O O Si Si Si O O O O O O O Si O O O Si O O Si Si O O Hf Hf O Hf Hf O Hf O O O O O Hf O O O O Hf O O Hf Hf Hf Hf Hf O Hf O O Hf Hf O O O O O O O O Hf O O Hf O Hf O O O O O Hf O O Hf O O O O O Hf O O O O Hf O Hf O O O Hf O O Y Li Y Y O O O Y O Y O Y O Li O O O", "tags": "111000101010110100111100010011000101110011101011010100111101110001110000212121122211121111122121111122212111222222222221211111122122211121121222111111111111111111", "positions_angstrom": [[4.185, 9.141, 13.597], [1.344, 7.926, 9.95], [9.451, 8.818, 14.904], [3.056, 2.138, 5.488], [9.836, 2.84, 7.781], [6.588, 8.017, 8.737], [9.41, 8.171, 11.548], [6.633, 6.939, 7.533], [2.903, 8.218, 9.593], [5.746, 5.693, 7.045], [6.526, 3.972, 12.481], [9.728, 3.36, 6.226], [9.459, 9.477, 10.545], [1.893, 0.473, 11.89], [7.892, 8.933, 8.583], [5.108, 1.195, 11.857], [4.562, 0.267, 6.655], [6.863, 2.815, 7.721], [6.811, 6.876, 11.697], [2.894, 2.682, 11.046], [7.277, 0.091, 12.886], [6.533, 7.254, 10.15], [1.737, 2.535, 6.321], [1.404, 1.349, 7.398], [3.181, 6.99, 6.901], [0.732, 6.362, 10.165], [0.522, 5.616, 8.73], [4.098, 9.515, 7.522], [0.113, 9.563, 13.996], [5.415, 2.69, 9.961], [2.936, 9.624, 8.673], [5.341, 8.984, 8.411], [10.031, 4.957, 6.351], [10.135, 0.601, 13.723], [1.696, 6.51, 6.5], [1.472, 1.869, 11.23], [3.658, 8.245, 11.036], [3.09, 6.851, 13.447], [3.284, 7.019, 8.535], [5.412, 4.876, 8.407], [5.631, 2.886, 14.979], [0.632, 1.651, 9.869], [7.257, 5.315, 11.938], [1.871, 3.975, 7.09], [6.533, 3.968, 14.095], [6.883, 3.196, 6.126], [4.484, 2.596, 11.258], [0.169, 2.147, 13.786], [3.531, 8.483, 6.399], [1.651, 2.229, 14.443], [0.426, 2.668, 5.366], [4.036, 7.852, 12.622], [5.512, 3.273, 8.521], [0.095, 1.511, 8.353], [9.767, 6.814, 10.751], [7.997, 7.84, 12.253], [1.582, 5.522, 11.194], [0.064, 6.043, 13.8], [6.562, 4.777, 5.996], [6.53, 1.663, 15.389], [7.415, 0.565, 10.242], [8.512, 10.171, 9.408], [9.449, 0.382, 8.255], [4.343, 6.039, 6.321], [8.344, 2.953, 5.518], [6.824, 1.055, 11.73], [7.279, 2.639, 11.93], [5.498, 7.133, 12.549], [0.892, 5.282, 7.191], [4.426, 1.811, 6.279], [4.299, 2.592, 7.702], [5.72, 2.302, 5.431], [7.372, 1.764, 23.204], [0.478, 3.21, 19.435], [2.12, 0.621, 23.624], [0.374, 8.284, 19.498], [3.872, 1.771, 23.204], [8.853, 5.524, 15.851], [8.947, 0.205, 18.136], [2.116, 5.875, 23.632], [0.369, 3.024, 21.625], [9.12, 8.314, 23.573], [5.538, 9.377, 19.817], [3.04, 0.558, 16.133], [3.641, 2.898, 19.592], [5.624, 0.621, 23.627], [1.283, 7.163, 16.44], [7.488, 9.222, 17.879], [2.187, 9.434, 19.972], [7.544, 2.987, 19.471], [7.039, 1.148, 18.74], [0.367, 5.55, 21.817], [3.867, 7.025, 23.201], [2.205, 0.404, 18.172], [9.12, 9.682, 22.095], [2.918, 2.802, 16.109], [3.848, 7.923, 19.371], [2.128, 4.286, 20.055], [7.495, 8.01, 19.498], [9.091, 9.55, 20.018], [9.117, 5.873, 23.634], [0.369, 1.767, 23.205], [5.621, 9.686, 22.099], [5.58, 3.856, 19.818], [5.619, 5.877, 23.631], [1.6, 9.444, 14.552], [8.88, 0.852, 16.333], [1.966, 1.692, 19.784], [7.372, 0.299, 21.806], [5.619, 3.063, 23.579], [9.12, 3.059, 23.587], [2.119, 9.688, 22.095], [2.116, 8.316, 23.567], [0.368, 8.276, 21.614], [7.37, 7.022, 23.204], [0.368, 0.303, 21.809], [9.119, 4.432, 22.112], [7.379, 3.022, 21.625], [5.616, 8.317, 23.573], [0.386, 9.811, 18.075], [3.87, 8.277, 21.615], [5.805, 6.869, 19.259], [10.093, 6.922, 15.438], [2.196, 4.629, 15.641], [4.202, 2.432, 14.29], [5.588, 10.362, 17.986], [9.236, 7.168, 19.076], [7.374, 8.271, 21.617], [3.868, 5.549, 21.818], [0.512, 2.721, 12.25], [3.873, 0.303, 21.811], [5.619, 4.437, 22.109], [2.121, 3.062, 23.579], [4.201, 1.343, 18.441], [9.153, 4.12, 20.085], [7.419, 3.99, 17.793], [0.368, 7.024, 23.201], [1.955, 6.976, 19.196], [2.042, 5.627, 17.528], [9.118, 0.616, 23.625], [9.406, 2.084, 18.719], [7.371, 5.549, 21.818], [2.116, 4.435, 22.108], [3.871, 3.024, 21.622], [5.557, 9.554, 16.125], [3.147, 0.546, 13.77], [9.013, 4.841, 13.961], [1.888, 5.092, 13.305], [9.232, 3.453, 16.61], [3.889, 6.742, 17.42], [3.414, 4.064, 17.95], [4.979, 3.664, 16.221], [3.451, 8.563, 15.809], [9.643, 3.153, 14.458], [7.429, 10.286, 15.018], [4.935, 3.934, 12.069], [5.485, 5.098, 17.846], [3.655, 9.297, 17.935], [0.948, 9.603, 11.056], [0.044, 8.707, 12.575], [0.342, 4.546, 17.898], [1.427, 2.18, 17.414]]}, "structure_after_r2SCAN": {"cell_angstrom": [10.5, 10.5, 29.0], "elements": "O O O O O Si Si O Si Si Si Si O O O O O O Si O O O Si O Si Si O Si Si O O O O O O Si O O O O Si O O O O Si Si Si O O O Si Si Si O O O O O O O Si O O O Si O O Si Si O O Hf Hf O Hf Hf O Hf O O O O O Hf O O O O Hf O O Hf Hf Hf Hf Hf O Hf O O Hf Hf O O O O O O O O Hf O O Hf O Hf O O O O O Hf O O Hf O O O O O Hf O O O O Hf O Hf O O O Hf O O Y Li Y Y O O O Y O Y O Y O Li O O O", "tags": "111000101010110100111100010011000101110011101011010100111101110001110000212121122211121111122121111122212111222222222221211111122122211121121222111111111111111111", "positions_angstrom": [[4.203, 9.108, 13.561], [1.336, 7.928, 9.932], [9.446, 8.805, 14.87], [3.056, 2.138, 5.488], [9.836, 2.84, 7.781], [6.588, 8.017, 8.737], [9.402, 8.163, 11.542], [6.633, 6.939, 7.533], [2.897, 8.216, 9.588], [5.746, 5.693, 7.045], [6.558, 3.944, 12.452], [9.728, 3.36, 6.226], [9.452, 9.472, 10.542], [1.906, 0.447, 11.856], [7.892, 8.933, 8.583], [5.128, 1.17, 11.82], [4.562, 0.267, 6.655], [6.863, 2.815, 7.721], [6.814, 6.852, 11.681], [2.913, 2.669, 11.047], [7.298, 0.097, 12.865], [6.538, 7.244, 10.14], [1.737, 2.535, 6.321], [1.404, 1.349, 7.398], [3.181, 6.99, 6.901], [0.725, 6.368, 10.158], [0.522, 5.616, 8.73], [4.098, 9.515, 7.522], [0.122, 9.548, 13.976], [5.414, 2.691, 9.952], [2.936, 9.624, 8.673], [5.341, 8.984, 8.411], [10.031, 4.957, 6.351], [10.165, 0.584, 13.676], [1.696, 6.51, 6.5], [1.496, 1.851, 11.213], [3.658, 8.215, 11.023], [3.092, 6.827, 13.441], [3.284, 7.019, 8.535], [5.412, 4.876, 8.407], [5.676, 2.847, 14.97], [0.644, 1.655, 9.856], [7.272, 5.297, 11.912], [1.871, 3.975, 7.09], [6.609, 3.882, 14.062], [6.883, 3.196, 6.126], [4.501, 2.58, 11.257], [0.202, 2.128, 13.751], [3.531, 8.483, 6.399], [1.687, 2.203, 14.392], [0.426, 2.668, 5.366], [4.04, 7.815, 12.602], [5.512, 3.273, 8.521], [0.095, 1.511, 8.353], [9.758, 6.817, 10.73], [7.989, 7.828, 12.244], [1.578, 5.53, 11.179], [0.051, 6.047, 13.772], [6.562, 4.777, 5.996], [6.545, 1.636, 15.491], [7.407, 0.553, 10.213], [8.514, 10.165, 9.402], [9.449, 0.382, 8.255], [4.343, 6.039, 6.321], [8.344, 2.953, 5.518], [6.836, 1.042, 11.7], [7.303, 2.624, 11.863], [5.492, 7.083, 12.526], [0.892, 5.282, 7.191], [4.426, 1.811, 6.279], [4.299, 2.592, 7.702], [5.72, 2.302, 5.431], [7.385, 1.732, 23.127], [0.483, 3.192, 19.365], [2.132, 0.588, 23.547], [0.393, 8.264, 19.424], [3.884, 1.738, 23.127], [8.846, 5.505, 15.798], [8.972, 0.186, 18.06], [2.129, 5.842, 23.555], [0.382, 2.992, 21.548], [9.132, 8.282, 23.496], [5.557, 9.376, 19.744], [3.064, 0.529, 16.078], [3.655, 2.877, 19.519], [5.637, 0.588, 23.55], [1.267, 7.13, 16.411], [7.509, 9.215, 17.792], [2.201, 9.417, 19.899], [7.552, 2.957, 19.396], [7.064, 1.122, 18.668], [0.38, 5.517, 21.74], [3.88, 6.992, 23.124], [2.214, 0.383, 18.097], [9.133, 9.649, 22.018], [2.947, 2.795, 16.053], [3.87, 7.911, 19.31], [2.135, 4.267, 19.971], [7.515, 8.013, 19.418], [9.108, 9.531, 19.94], [9.13, 5.84, 23.557], [0.381, 1.735, 23.128], [5.633, 9.653, 22.022], [5.591, 3.836, 19.749], [5.632, 5.844, 23.554], [1.604, 9.413, 14.53], [8.93, 0.808, 16.258], [1.979, 1.673, 19.702], [7.384, 0.267, 21.729], [5.631, 3.03, 23.502], [9.133, 3.026, 23.51], [2.131, 9.656, 22.018], [2.129, 8.283, 23.49], [0.381, 8.243, 21.537], [7.383, 6.989, 23.127], [0.381, 0.27, 21.732], [9.132, 4.399, 22.035], [7.391, 2.99, 21.548], [5.628, 8.284, 23.496], [0.407, 9.789, 18.004], [3.883, 8.244, 21.538], [5.824, 6.876, 19.184], [10.078, 6.91, 15.411], [2.202, 4.607, 15.588], [4.269, 2.362, 14.263], [5.598, 10.356, 17.902], [9.249, 7.165, 18.979], [7.387, 8.239, 21.54], [3.881, 5.516, 21.741], [0.531, 2.708, 12.219], [3.885, 0.27, 21.734], [5.632, 4.404, 22.032], [2.134, 3.029, 23.502], [4.221, 1.332, 18.366], [9.166, 4.092, 20.004], [7.417, 3.958, 17.728], [0.38, 6.991, 23.124], [1.976, 6.965, 19.139], [2.05, 5.605, 17.484], [9.131, 0.583, 23.548], [9.419, 2.074, 18.626], [7.384, 5.516, 21.74], [2.129, 4.402, 22.031], [3.884, 2.992, 21.545], [5.57, 9.487, 16.069], [3.164, 0.505, 13.757], [9.026, 4.826, 13.944], [1.869, 5.085, 13.281], [9.237, 3.428, 16.559], [3.892, 6.719, 17.357], [3.435, 4.042, 17.884], [4.995, 3.716, 16.13], [3.467, 8.504, 15.764], [9.684, 3.144, 14.419], [7.437, 10.252, 14.99], [4.964, 3.912, 12.068], [5.504, 5.09, 17.784], [3.674, 9.278, 17.87], [0.929, 9.604, 11.044], [0.049, 8.692, 12.555], [0.354, 4.52, 17.826], [1.458, 2.162, 17.338]]}, "run_times": ["melt and quench of 2 cells with the learned potential PET-MAD, 64 runs (162 atoms): 1,920 to 5,790 s each on 4 vCPUs (AMD EPYC, Intel Xeon).", "r²SCAN relaxation, 128 runs (162 atoms): 92 to 1,271 s each on 16 vCPUs (AMD EPYC, Intel Xeon).", "HSE06 single point, 4 runs (162 atoms): 438 to 804 s each on 16 vCPUs (AMD EPYC, Intel Xeon)."]}